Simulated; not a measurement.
{"formula": "GdAgSe2", "space_group": "I4_1md", "property": "band gap", "method": {"name": "HSE06, without phonons or spin–orbit coupling", "program": "dft", "known_error": "In our tests on 80 compounds of Cu or Ag, HSE06 missed the measured gap by 0.35 eV on average, and was usually too narrow."}, "notes": ["Whether the gap is direct is judged in the zone of the magnetic cell, which is twice as large as the crystal's primitive cell and folds its bands.", "HSE06 with spin–orbit coupling isn't set up here for magnets.", "The remaining notes are on the crystal's structure and ground state.", "r²SCAN+rVV10 can choose the wrong magnetic order, or give one to a crystal that really has none."], "values": {"band_gap_eV": 1.45, "gap_type": "direct", "least_direct_gap_eV": 1.45, "band_gap_with_spin_orbit_eV": null}, "structure": {"cell": {"a": 5.7, "c": 12.107}, "sites": [["Ag", "4a", 0, 0, 0], ["Gd", "4a", 0, 0, 0.4749], ["Se", "4a", 0, 0, 0.2359], ["Se", "4a", 0, 0, 0.712]], "relaxed_in": "r²SCAN+rVV10", "starting_structure": "a calculated one from the Materials Project"}, "ground_state": {"method": "r²SCAN+rVV10", "program": "dft", "energy_above_hull_meV_per_atom": 38, "band_gap_eV": 0.99, "magnetic_order": "antiferromagnetic"}, "notes_on_the_results": {"notes": ["The remaining notes are on the crystal's structure and ground state.", "The crystal lies 38 meV per atom above another structure of this formula, one from Alexandria in space group P-42_1m."]}, "run_times": {"this_property": ["HSE06 single point with band energies (16 atoms, 3×3×3 k-mesh, bands at 8 k-points, spin-polarised): 2.9 min on 16 vCPUs (AMD EPYC).", "PBEsol+U single point (16 atoms, 8 k-points, spin-polarised): 11 s on 4 vCPUs (AMD EPYC).", "HSE06 single point (16 atoms, 3×3×3 k-mesh, spin-polarised): 6.1 min on 16 vCPUs (AMD EPYC).", "Together these used 2.4 vCPU-hours."]}}